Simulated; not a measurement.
{"formula": "Sc2C", "space_group": "Cmcm", "property": "relaxed structure and formation energy", "method": {"name": "r²SCAN", "program": "dft", "known_error": "On alloys and other crystals with few anions or none in our tests, it missed measured formation enthalpies by 0.05 eV per atom and volumes by 1.5% on average. Its competing phases and elements may have used any of our builds. Put on one zero, their energies agreed within 0.13 meV per atom in nine of ten, but about one magnetic run in fifty ended in another state."}, "notes": ["A learned potential took the relaxation's first steps, and DFT finished it. No distortion of lower symmetry was looked for, except any that an order of spins or orbitals brings, so the crystal may be unstable against one.", "The hull is built from a list of measured and predicted phases of these elements, in the same method. Most of those were relaxed by a learned potential and then loosely by DFT, which in a few left the potential's cell as it was.", "In our tests the cohesive energies of 22 transition metals missed by 0.4 eV per atom on average, and a compound carries its elements' errors in proportion.", "The states at the Fermi level are averaged over about 0.1 eV.", "A label such as Sc1 counts that element's sites, in the structure's order.", "The formation energy is relative to hcp Sc (ferromagnetic in r²SCAN, unlike the real metal; the moments lower that metal by about 40 meV per Sc atom) and graphite."], "caution": "Some of these results are doubtful; see the notes after them.", "structure": {"cell": {"a": 3.301, "b": 14.124, "c": 4.682}, "sites": [["Sc", "4c", 0, 0.0822, 0.25], ["Sc", "4c", 0, 0.2998, 0.25], ["C", "4c", 0, 0.6861, 0.25]], "relaxed_in": "r²SCAN", "before_relaxation": {"source": "a calculated one from the Alexandria database", "space_group": "Cmcm", "cell": {"a": 3.305, "b": 14.161, "c": 4.68}, "sites": [["Sc", "4c", 0, 0.0821, 0.25], ["Sc", "4c", 0, 0.3003, 0.25], ["C", "4c", 0, 0.6861, 0.25]]}}, "values": {"formation_energy_eV_per_atom": -0.489, "energy_above_hull_meV_per_atom": 90, "cohesive_energy_eV_per_atom": 5.71, "band_gap_eV": 0.0, "states_at_fermi_level_per_eV_per_atom": 0.5, "unenhanced_sommerfeld_coefficient_mJ_per_K2_per_mol_of_atoms": 1.19, "density_g_per_cm3": 3.1, "volume_Å3_per_atom": 18.19, "magnetic_order": "ferromagnetic", "kind_of_order_is_decided_in_this_method": false, "net_moment_μB_per_formula_unit": 0.18, "dimensions_of_bonding": 3, "is_polar": false, "nearest_neighbours_Å": {"Sc–C": 2.21}, "neighbours": {"Sc1": "2 C at 2.21 Å (97° apart) and 9 Sc (1 at 3.07, 4 at 3.30 and 4 at 3.31 Å)", "Sc2": "4 C (2 at 2.30 and 2 at 2.35 Å) and 11 Sc at 3.07 to 3.31 Å", "C": "6 Sc (2 at 2.21, 2 at 2.30 and 2 at 2.35 Å) [CSc₆ octahedron, angles 86 to 97°]"}, "lowest_mixture_of_other_formulas": [{"formula": "Sc4C3", "space_group": "I-43d", "share_of_atoms": 0.778, "formation_energy_eV_per_atom": -0.641, "structure_is_from": "the Materials Project"}, {"formula": "Sc", "share_of_atoms": 0.222}], "energy_above_that_mixture_meV_per_atom": 10}, "notes_on_the_results": {"notes": ["In a separate calculation of its elastic constants at 0 K, a strain lowered the structure's energy, so it came out mechanically unstable. These values are for it undistorted.", "Through its 2 C, Sc1 shares an edge with 1 Sc, and corners with 8 Sc (Sc–C–Sc 93 to 177°). Through its 4 C, Sc2 shares edges with 5 Sc, and corners with 10 Sc (Sc–C–Sc 92 to 177°).", "The crystal lies 90 meV per atom above another structure of this formula, one built by analogy with a form of Lu₂C, in space group R-3m. That structure has a formation energy of −0.579 eV per atom and 17.7 Å³ per atom, and is listed with 3 atoms in its primitive cell. On its own mesh of k-points, that structure's gap is zero in r²SCAN.", "The magnetic order is undecided, since a rougher run with opposed spins, which are slight within the atomic spheres, ended near or below parallel spins and wasn't followed up. DFT often gives a metal weak moments that the real one lacks, so this one's may not be real."]}, "run_times": {"relaxation_and_ground_state": ["The learned potential PET-MAD, first guess at the structure, which DFT may not use (6 atoms): 11 s on 4 vCPUs (Intel Xeon).", "r²SCAN single point, 9 runs (6 atoms): from 5 s (450 k-points, light settings) to 66 s (450 k-points, spin-polarised, light settings) on 4 vCPUs, summing to 4.4 min.", "r²SCAN single point, 3 runs (spin-polarised): from 9 s to 12 s (both of those: 12 atoms, 240 k-points, light settings) on 16 vCPUs, summing to 33 s.", "r²SCAN relaxation (6 atoms, 360 k-points, spin-polarised, 6 steps): 26 s on 16 vCPUs (Intel Xeon).", "r²SCAN relaxation (6 atoms, 360 k-points, 5 steps): 26 s on 4 vCPUs (Intel Xeon).", "r²SCAN single point with band energies (6 atoms, 900 k-points, bands at 316 k-points, spin-polarised): 14 s on 16 vCPUs (AMD EPYC).", "Together these used 40 vCPU-minutes."]}}